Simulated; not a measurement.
{"formula": "Bi4Ta2O11", "space_group": "P-1", "property": "point defect", "of": {"defect": "interstitial H"}, "method": {"name": "HSE06 supercell at one k-point, with the atoms held where r²SCAN left them after a search in PBEsol, and corrected for its size", "program": "VASP 6.6.1, with our DFT code for the band gap and the permittivities, and pydefect 0.10.1 for the correction", "known_error": "Hydrogen's levels were 0.09 eV from measured ones on average in eight semiconductors, though in wide gaps it came out deep where a shallow state is also seen."}, "notes": ["Charges from +1 to −1 were calculated, in a supercell of 68 atoms whose images lie 10.1 Å apart. There, at one mean-value k-point, away from Γ, VASP relaxed eleven defect structures with PBEsol, and then, with r²SCAN, the best at each charge that the defect held. A relaxation stops, often at its first step in the second functional, once it is predicted to gain under 4 meV more in the first or 8 meV in the second, and that gain is counted. One that runs out of steps may have up to 50 meV left. The size correction (after Kumagai and Oba) uses a static permittivity of 33 to 89 by axis.", "Only its likeliest places were calculated, so a lower one may have been missed. Only the nearest neighbours are listed, so longer bonds may be left out.", "In such a compound of Bi and Ta, HSE06's gap may be too wide as well as too narrow, and the levels' depths err with it.", "The remaining notes are on the crystal's structure and ground state.", "With spin–orbit coupling a gap in r²SCAN is usually too narrow, so it needn't be nearer the real one than the gap without."], "caution": "The crystal's structure or ground state is in some doubt; see the notes after the results.", "structure": {"cell": {"a": 6.613, "b": 7.668, "c": 9.942, "alpha": 79.01, "beta": 89.57, "gamma": 89.87}, "sites": [["Bi", "2i", 0.0679, 0.0488, 0.3169], ["Bi", "2i", 0.1096, 0.5459, 0.3317], ["Bi", "2i", 0.2491, 0.8732, 0.023], ["Bi", "2i", 0.2644, 0.3749, 0.0196], ["Ta", "2i", 0.4105, 0.2024, 0.6906], ["Ta", "2i", 0.4155, 0.703, 0.6865], ["O", "2i", 0.0408, 0.0875, 0.1049], ["O", "2i", 0.0947, 0.6131, 0.118], ["O", "2i", 0.1316, 0.2576, 0.651], ["O", "2i", 0.1315, 0.6565, 0.673], ["O", "2i", 0.2832, 0.2691, 0.2623], ["O", "2i", 0.2862, 0.8542, 0.2629], ["O", "2i", 0.3428, 0.9464, 0.713], ["O", "2i", 0.3884, 0.1754, 0.8947], ["O", "2i", 0.4123, 0.6335, 0.9014], ["O", "2i", 0.4821, 0.4537, 0.685], ["O", "2i", 0.4941, 0.7823, 0.4998]], "relaxed_in": "r²SCAN", "starting_structure": "a calculated one from the Materials Project"}, "values": {"host_band_gap_eV": 4.06, "stable_charges": [1, -1], "transition_levels": [{"charges": "+1/-1", "above_valence_band_eV": 3.27, "below_conduction_band_eV": 0.79}]}, "ground_state": {"method": "r²SCAN", "program": "our DFT code", "energy_above_hull_meV_per_atom": 0, "magnetic_order": "none"}, "notes_on_the_results": {"notes": ["VASP then ran HSE06 on three of the defect's structures and on the perfect cell, with the atoms held. Those are the states that were stable in r²SCAN or might become so, and the hybrid hasn't tested any other charge. The valence-band top is the perfect cell's highest level, moved by r²SCAN's step from its k-point to the true top, and the gap of 4.1 eV is HSE06's by our DFT code. These values leave out spin–orbit coupling, which narrows the ground state's gap by 0.38 eV.", "As the Fermi level rises through the gap, the defect's charge goes from +1 to −1. (+1/−1) lies 3.27 eV above the valence-band top and 0.79 eV below the conduction-band bottom. It takes more than one electron at once (negative U), and there the charge 0 lies 0.33 eV higher.", "Counting from the valence-band top, the study from r²SCAN's energies, in the same gap, has (+1/−1) at 3.17 eV.", "At a charge of +1, it has 1 O at 1.00 Å. At a charge of −1, it has 1 Bi at 1.93 Å.", "The remaining notes are on the crystal's structure and ground state.", "The ground state's band edges weren't searched for again with spin–orbit coupling, so its gap with that may be too wide.", "Without spin–orbit coupling, a wide gap in r²SCAN of an oxide of Bi is typically within about 10% of the measured edge of absorption."]}, "run_times": {"this_property": ["Our DFT code, r²SCAN single point (34 atoms, 18 k-points): 9 s on 16 vCPUs (AMD EPYC).", "Our DFT code, HSE06 single point with band energies (34 atoms, 18 k-points, bands at 2 k-points): 4.4 min on 16 vCPUs (AMD EPYC).", "Our DFT code, r²SCAN single point with band energies (34 atoms, 48 k-points, bands at 4 k-points): 16 s on 16 vCPUs (AMD EPYC).", "Our DFT code, r²SCAN DFPT Γ-point phonons, permittivity and Born charges with their ground state (34 atoms, 18 k-points, further k-points of its own for the field's response): 2.5 min on 16 vCPUs (AMD EPYC).", "pydefect, finite-size charge corrections, 15 runs: 2 to 3 s each on 4 vCPUs, summing to 37 s.", "Its runs, timed or not, include those on the perfect crystal, and the semilocal search for the defect's structures."]}}